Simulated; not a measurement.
{"formula": "MoCr2Si6", "space_group": "C222", "property": "Seebeck coefficient against doping and temperature", "of": {"carriers": "holes"}, "method": {"name": "Boltzmann equation at a constant relaxation time, on HSE06's bands with spin–orbit coupling", "program": "The DFT code and BoltzTraP2 26.3.1", "known_error": "In our tests on 16 doped crystals with gaps under 1 eV in r²SCAN, it missed 66 measured coefficients by 20 μV/K in the median, and nine in ten by under 70. Our tests had bands that were fitted to HSE06's levels at fewer k-points."}, "notes": ["In an intermetallic compound of a transition metal, HSE06 can make the gap far too wide.", "Each mass is that of one parabolic band with as many holes and the same conductivity or Seebeck coefficient. Those are of the holes alone, and count the undoped crystal's own among them.", "The values without an axis are for grains of all orientations side by side.", "While one sign of carrier conducts, the coefficient depends on how the relaxation time changes with energy, and not on its length. The second set of values has scattering in proportion to the density of states, which in doped crystals missed measurements by more, nearly always falling short, and sometimes had the wrong sign.", "Doping only moves the Fermi level in the static crystal's bands, which is crude at 10²¹ per cm³. Phonon drag and polarons are left out, and whether the crystal can be so doped or so heated isn't calculated.", "The remaining notes are on the crystal's structure and ground state.", "r²SCAN puts the magnetic metals Cr, Fe and Co too low in energy beside many of their compounds, so one that has been made can seem unstable, most of all where that element is among its competing phases.", "In an intermetallic compound, boride, carbide or silicide of a transition metal, the gap in r²SCAN can be too wide as well as too narrow."], "caution": "Some of these results are doubtful; see the notes after them.", "values": {"net_doping_per_cm3": [1e+18, 1e+19, 1e+20, 1e+21], "seebeck_coefficient_microvolt_per_K": {"300 K": [537, 340, 159, 60], "600 K": [644, 446, 256, 115], "900 K": [620, 518, 326, 161]}, "seebeck_coefficient_with_scattering_by_density_of_states_microvolt_per_K": {"300 K": [485, 289, 112, -1], "600 K": [571, 373, 182, 29], "900 K": [563, 430, 235, 67]}, "seebeck_coefficient_by_axis_microvolt_per_K": {"a": {"300 K": [535, 338, 157, 49], "600 K": [633, 435, 244, 94], "900 K": [532, 499, 306, 140]}, "b": {"300 K": [533, 337, 155, 51], "600 K": [632, 435, 244, 98], "900 K": [561, 502, 310, 146]}, "c": {"300 K": [540, 344, 163, 70], "600 K": [656, 459, 269, 133], "900 K": [701, 536, 343, 176]}}, "conductivity_over_relaxation_time_1e18_per_ohm_m_s": {"300 K": [0.032, 0.31, 3.0, 24], "600 K": [0.028, 0.28, 2.7, 22], "900 K": [0.027, 0.24, 2.3, 20]}, "conductivity_over_relaxation_time_by_axis_1e18_per_ohm_m_s": {"a": {"300 K": [0.028, 0.27, 2.6, 19], "600 K": [0.023, 0.23, 2.2, 16], "900 K": [0.022, 0.18, 1.8, 14]}, "b": {"300 K": [0.025, 0.25, 2.4, 17], "600 K": [0.021, 0.21, 2.0, 15], "900 K": [0.02, 0.17, 1.6, 13]}, "c": {"300 K": [0.042, 0.42, 4.1, 36], "600 K": [0.039, 0.39, 3.8, 35], "900 K": [0.04, 0.36, 3.5, 32]}}, "undoped_seebeck_coefficient_microvolt_per_K": {"600 K": 133, "900 K": 181}, "undoped_seebeck_coefficient_with_scattering_by_density_of_states_microvolt_per_K": {"600 K": 262, "900 K": 278}, "undoped_seebeck_coefficient_by_axis_microvolt_per_K": {"a": {"600 K": -159, "900 K": -93}, "b": {"600 K": -114, "900 K": -4}, "c": {"600 K": 685, "900 K": 588}}, "undoped_conductivity_over_relaxation_time_1e18_per_ohm_m_s": {"600 K": 0.00019, "900 K": 0.013}, "undoped_conductivity_over_relaxation_time_by_axis_1e18_per_ohm_m_s": {"a": {"600 K": 0.0002, "900 K": 0.013}, "b": {"600 K": 0.00017, "900 K": 0.011}, "c": {"600 K": 0.00018, "900 K": 0.014}}, "undoped_carriers_of_each_sign_per_cm3": {"600 K": 3800000000000000.0, "900 K": 3.4e+17}, "fermi_level_below_the_valence_band_top_eV": {"300 K": [-0.1, -0.04, 0.04, 0.21], "600 K": [-0.25, -0.13, 0.0, 0.18], "900 K": [-0.44, -0.26, -0.08, 0.14]}, "conductivity_mass_in_electron_masses": {"300 K": [0.89, 0.9, 0.93, 1.2], "600 K": [1.0, 1.0, 1.0, 1.3], "900 K": [1.2, 1.2, 1.2, 1.4]}, "seebeck_mass_in_electron_masses": {"300 K": [1.4, 1.4, 1.4, 2.0], "600 K": [1.6, 1.6, 1.7, 2.1], "900 K": [1.9, 1.9, 1.9, 2.3]}, "highest_power_factor_over_relaxation_time_1e10_W_per_m_K2_s": {"300 K": 8.6, "600 K": 29, "900 K": 51}, "doping_at_that_power_factor_per_cm3": {"300 K": 1e+21, "600 K": 1e+21, "900 K": 1e+21}, "seebeck_coefficient_at_that_power_factor_microvolt_per_K": {"300 K": 60, "600 K": 115, "900 K": 161}, "with_a_coefficient_of_at_least_100_microvolt_per_K": {"highest_power_factor_over_relaxation_time_1e10_W_per_m_K2_s": {"300 K": 7.9}, "doping_at_that_power_factor_per_cm3": {"300 K": 2e+20}, "seebeck_coefficient_at_that_power_factor_microvolt_per_K": {"300 K": 127}}, "gap_of_these_bands_eV": 1.1}, "structure": {"cell": {"a": 4.468, "b": 7.693, "c": 6.399}, "sites": [["Mo", "2a", 0, 0, 0], ["Cr", "4k", 0.25, 0.25, 0.6649], ["Si", "4g", 0, 0.3335, 0], ["Si", "8l", 0.2442, 0.4154, 0.3392]], "relaxed_in": "r²SCAN", "starting_structure": "a calculated one from the Alexandria database"}, "ground_state": {"method": "r²SCAN", "program": "dft", "energy_above_hull_meV_per_atom": 48, "magnetic_order": "none"}, "notes_on_the_results": {"notes": ["HSE06's levels were calculated at every k-point. A rough fit to them, from r²SCAN's bands, served only to choose the first of those k-points.", "The bands have a gap of 1.10 eV, against a gap of 0.42 eV in r²SCAN with spin–orbit coupling.", "Within 0.3 eV of their top, the valence bands have maxima at the zone-boundary point k = (0.5, 0.5, 0.5) (2 valleys) and at the zone-boundary point k = (0, 1, 0.5) (one valley, 0.18 eV lower). Here k is in the reciprocal axes of the conventional cell. Valleys with a barrier of under 15 meV between them count as one. Where two bands cross, the interpolation can make the crossing look like a valley.", "The sums count the calculated bands' states within 1.2 eV of the band edges, with BoltzTraP2's limit on the Fermi function's argument (fd._FD_XMAX) set to 60. For the second set, our script finds the mean squared velocity at each energy in bins of 0.005 meV, on up to eight randomly shifted k-meshes.", "BoltzTraP2 interpolated the bands from 260 k-points that symmetry leaves distinct, and misses further points near the edges by about 1 meV. As a check, the sums were repeated with those further points in the interpolation, with other random shifts. That changes the given tables of Seebeck coefficients and conductivities by 1% or less, with a coefficient's size taken as at least 86 μV/K and at most 500.", "The undoped crystal's own electrons and holes change the coefficient by 10 μV/K or more up to 10¹⁸ per cm³ at 900 K, and the second set's often at heavier doping and lower temperature too. Those values hang on the gap, and on giving electrons and holes the same relaxation time.", "The undoped values hang on the gap, and the coefficient above all on the assumption that electrons and holes have the same relaxation time. At 600 K they hold only for a perfect crystal, since a real one's defects can outnumber so few carriers. At 300 K so few carriers cross the gap that they aren't given.", "The highest power factor is sought among the dopings of 10¹⁷ to 10²¹ per cm³ that give the coefficient the carriers' own sign, and leave the Fermi level within 0.5 eV of the gap. At 300, 600 and 900 K it is still rising at one of those limits. At 300 K its coefficient is under 100 μV/K in size, so the carriers' own conduction of heat would leave a poor thermoelectric."]}, "run_times": {"this_property": ["r²SCAN+SOC single point with band energies, 7 runs (9 atoms, 180 k-points): from 11 s (bands at 8 k-points) to 28 s (bands at 133 k-points) on 16 vCPUs (Intel Xeon), summing to 2.4 min.", "Gaussian-process model of a hybrid's correction to the bands, 4 runs: 2 to 4 s each on 4 vCPUs (AMD EPYC), summing to 12 s.", "HSE06+SOC single point with band energies, 3 runs (9 atoms, 63 k-points, light settings): from 1.8 min to 2.4 min (both of those: bands at 17 k-points) on 16 vCPUs (Intel Xeon), summing to 6.2 min.", "HSE06+SOC single point with band energies, 3 runs (9 atoms, 63 k-points, light settings): from 78 s (bands at 8 k-points) to 9.7 min (bands at 169 k-points) on 16 vCPUs (Intel Xeon), summing to 19 min.", "BoltzTraP2, band interpolation and Boltzmann transport, 2 runs (9 atoms, 18 bands): 35 s (296 irreducible k-points) and 38 s (260 irreducible k-points) on 4 vCPUs (AMD EPYC).", "BoltzTraP2, band interpolation and search for valleys (9 atoms, 18 bands, 260 irreducible k-points): 5 s on 4 vCPUs (AMD EPYC).", "Together these used 7.4 vCPU-hours."]}}